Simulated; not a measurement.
{"formula": "CeBi2Cu2O4S2", "space_group": "I4/mmm", "property": "Bader charges", "method": {"name": "r²SCAN, with Bader's analysis of the density", "program": "our DFT code", "known_error": "In our tests on over 100 crystals, our DFT code's and VASP's mean charges of an element differed by 0.01 e in the median, and by about 0.3 e at most, in perchlorates, where our DFT code's match a calculation with all the electrons."}, "notes": ["A Bader charge is not an oxidation state: in a salt it's usually smaller, and in an alloy it also counts how the atoms share the space.", "Our own script averages the atoms' charges, and gives any maximum of the density on a bond between two like atoms of a non-metal or metalloid to those atoms.", "Electrons between the atoms, as in an electride, count as an atom's unless the density has a maximum there.", "The values leave out spin–orbit coupling.", "The remaining notes are on the crystal's structure and ground state.", "r²SCAN leaves the 4f electron of trivalent Ce at the Fermi level, which can make an insulator a metal. A partly filled 4f shell has several states in r²SCAN, and a calculation can end in one that is up to 0.1 eV per atom above the lowest. r²SCAN binds monovalent Cu in oxides too weakly against divalent Cu and the metal, by about 0.1 eV for each Cu atom in our test against measurement. So it makes Cu₂O unstable against CuO and Cu, though the real one is stable.", "Without a U, r²SCAN can turn an insulating oxide or halide with moments into a metal."], "caution": "The crystal's structure or ground state is in some doubt; see the notes after the results.", "structure": {"cell": {"a": 3.872, "c": 22.933}, "sites": [["Ce", "2a", 0, 0, 0], ["Bi", "4e", 0, 0, 0.3864], ["Cu", "4d", 0, 0.5, 0.25], ["O", "8g", 0, 0.5, 0.0606], ["S", "4e", 0, 0, 0.1896]], "relaxed_in": "r²SCAN", "starting_structure": "a calculated one from the Alexandria database"}, "values": {"mean_charges_e": {"Ce": 2.37, "Bi": 1.85, "Cu": 0.5, "O": -1.26, "S": -1.02}, "mean_basin_volumes_Å3": {"Ce": 15.3, "Bi": 18.7, "Cu": 12.2, "O": 12.6, "S": 22.2}}, "ground_state": {"method": "r²SCAN", "program": "our DFT code", "energy_above_hull_meV_per_atom": 10, "magnetic_order": "ferrimagnetic", "kind_of_order_is_decided_in_this_method": false}, "notes_on_the_results": {"notes": ["The remaining notes are on the crystal's structure and ground state.", "The magnetic order is undecided, since the lowest states are too close to rank with confidence. DFT often gives a metal weak moments that the real one lacks, so this one's may not be real."]}, "run_times": {"this_property": ["Our DFT code, r²SCAN single point with Bader charges (22 atoms, 400 k-points, spin-polarised): 5.7 min on 16 vCPUs (Intel Xeon)."]}}